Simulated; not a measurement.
{"material": "amorphous SiO₂/largely crystalline HfO₂ with an oxide layer of 50% Sr and 50% V", "family": "dipole layers between amorphous silica and largely crystalline hafnia", "design": {"dopant": "V", "codopant": "Sr", "share": 50}, "added_cations_1e14_per_cm2": {"Sr": 3.63, "V": 3.63}, "method": "Learned potentials made this structure. NEP89 quenched the two films, and PET-MAD relaxed them, and then, with every mass set to 25 u, melted the middle of the stack at 5000 K, held it at 3200 K for 4.5 ps, cooled it to 1400 K in 9 ps and then to 100 K, and relaxed it. r²SCAN at 500 eV (PAW, Γ point, dipole correction) then relaxed it for up to 12 steps, towards 0.12 eV/Å. Atoms tagged 0 stayed where the potentials put them, and those tagged 2 moved as one body. The undoped stacks' and crystalline oxides' values were calculated beforehand in the DFT code, with the same PAW files. A threshold shift is the vacuum step of a blank, which is the same stack with a layer of HfO₂, less this stack's.", "check_against_measurements": "This method missed its check: for six elements, differences between mean shifts were 0.32 V off, where 0.25 was allowed and predicting no change gives 0.44. That supports a large change's direction, and not its size. The other quantities are unchecked. Measured with Sr alone, in other stacks: the most negative of five caps of unknown dose (Kirsch et al., Applied Physics Letters, 2008), whose shifts were 0.25 to 0.6 V in size (Sivasubramani et al., VLSI Symposium 2007). No measured shift was compared for V.", "limits": "There is no silicon channel, gate metal or fixed charge, and the layer was put at the interface by hand. The potentials have no explicit long-range electrostatics. PET-MAD's energies favour large dipoles more than r²SCAN's do, so it probably exaggerates differences between layers. The slab's free faces can set its gap. The melt's height is fixed by an assumed volume for each oxide, which the added thickness mostly repeats.", "note": "This is one small glass. Its step scatters from glass to glass by 0.6 to 1.2 V, depending on the layer, so only the mean of many is a prediction. A state's shares are as the DFT code divides it among the atoms, and another division would give other shares.", "zero_of_the_shifts": "The blank only adds HfO₂ to HfO₂, which should shift nothing, yet its vacuum step lies 0.26 ± 0.05 V from that of the stack with no layer, for an unknown cause. So the zero of these shifts is unsure by about that much, and those from the blank were mostly more negative than the measured ones.", "threshold_shift_of_all_cells_V": {"mean": -0.648, "standard_error": 0.08, "cells": 126, "mean_from_the_stack_with_no_layer": -0.387}, "r2SCAN": {"vacuum_step_hafnia_less_silica_eV": -2.678, "slab_gap_eV": 0.796, "highest_filled_state_shares": {"O": 0.94, "Si": 0.04, "Hf": 0.0, "Sr": 0.02, "V": 0.0}, "lowest_empty_state_shares": {"O": 0.25, "Si": 0.01, "Hf": 0.03, "Sr": 0.0, "V": 0.71}, "threshold_shift_V": 1.382, "largest_force_left_eV_per_angstrom": 0.65, "dopants": {"Sr": {"effective_coordination_number": 3.95, "oxygen_bond_angstrom": 2.492, "share_of_its_oxygens_on_Si": 0.53, "share_of_its_oxygens_on_Hf": 0.4}, "V": {"effective_coordination_number": 3.95, "oxygen_bond_angstrom": 1.742, "share_of_its_oxygens_on_Si": 0.25, "share_of_its_oxygens_on_Hf": 0.44}}, "Si_O_Si_bridges": 42, "oxygens_on_one_Si": 12, "O_O_bonds": 0}, "structure_from_the_learned_potentials": {"cell_angstrom": [10.5, 10.5, 30.0], "elements": "O O Si O O O O Si O O O Si O O O Si O Si Si O O O O O O O Si O Si Si O O O Si O O Si O Si O Si O O O O Si O O Si O Si O O O O Si O O Si O O Si Si O O Si Si O Si Si O O O O Hf O O O O O O O O O Hf Hf O Hf Hf O O Hf O Hf O O O Hf O Hf Hf O O O O O O Hf Hf O O O Hf Hf O O Hf O Hf O O Hf O O O Hf O O O O Hf Hf O Hf O O O Hf O O O O Hf Hf Sr O O O V Sr Sr O V Sr O O O O O O O V O O V O", "tags": "1000100110000110010010110010011010101111100110011111001110000100111100112212111222122212111221121121212122212211121212112222122111122211211121211111111111111111111111", "positions_angstrom": [[6.594, 9.169, 10.315], [10.329, 9.98, 5.702], [3.38, 1.358, 6.405], [6.757, 5.049, 8.599], [0.46, 9.074, 10.267], [6.169, 8.656, 5.902], [4.841, 9.188, 8.084], [3.31, 9.622, 12.288], [8.018, 3.088, 12.877], [3.032, 5.545, 5.477], [8.821, 7.913, 5.778], [7.364, 7.682, 6.446], [7.902, 3.769, 6.63], [8.824, 7.551, 10.258], [3.054, 2.346, 10.61], [0.332, 0.782, 6.521], [10.494, 8.426, 7.81], [4.182, 2.107, 9.422], [10.331, 9.633, 8.9], [9.469, 2.91, 8.626], [9.316, 4.148, 10.919], [4.723, 3.605, 9.226], [4.612, 5.972, 10.214], [5.327, 1.072, 9.92], [10.488, 4.592, 6.922], [1.016, 7.548, 5.512], [10.301, 3.384, 9.914], [3.54, 8.05, 6.14], [9.413, 3.357, 7.066], [7.996, 4.311, 11.841], [10.121, 3.844, 17.065], [0.295, 0.471, 8.124], [0.491, 2.058, 10.557], [10.304, 8.426, 6.18], [3.187, 8.072, 12.029], [1.853, 0.997, 6.085], [2.182, 1.072, 14.178], [8.147, 5.722, 12.673], [4.651, 3.028, 14.449], [7.778, 1.05, 14.498], [1.835, 1.506, 11.282], [9.912, 2.078, 6.198], [6.963, 6.157, 6.142], [6.594, 4.371, 11.05], [0.923, 4.454, 9.38], [3.625, 4.202, 6.243], [1.872, 6.428, 7.643], [1.49, 1.744, 12.861], [7.832, 8.576, 9.44], [2.379, 10.473, 11.19], [5.645, 4.825, 9.793], [1.131, 0.724, 15.398], [3.558, 1.579, 8.012], [3.666, 2.724, 5.554], [5.616, 2.273, 13.426], [5.998, 0.043, 10.992], [4.836, 10.087, 12.013], [4.324, 0.111, 5.938], [2.386, 6.914, 6.159], [5.187, 4.408, 6.611], [7.48, 7.823, 8.045], [10.3, 7.716, 11.007], [4.714, 9.126, 6.483], [2.556, 3.998, 7.467], [9.816, 8.022, 12.582], [4.044, 2.172, 17.016], [7.16, 1.732, 13.219], [3.246, 2.203, 14.594], [6.7, 4.818, 6.988], [1.29, 4.928, 7.878], [0.903, 6.6, 10.997], [8.743, 9.887, 9.12], [6.422, 5.749, 24.458], [1.172, 8.503, 22.698], [2.841, 3.475, 19.231], [1.164, 5.776, 22.507], [9.81, 7.216, 20.559], [9.828, 1.911, 20.644], [2.97, 7.224, 20.671], [4.676, 8.505, 22.686], [4.675, 0.53, 22.501], [6.423, 0.499, 24.454], [6.881, 5.7, 16.678], [2.92, 5.751, 24.452], [9.925, 9.623, 22.996], [8.171, 1.786, 24.091], [2.851, 4.737, 20.823], [8.171, 7.035, 24.088], [1.18, 0.896, 20.417], [2.958, 9.898, 20.874], [9.943, 4.676, 20.817], [4.672, 1.788, 24.085], [4.671, 3.254, 22.696], [4.686, 0.734, 20.38], [6.398, 4.632, 20.868], [9.922, 8.188, 24.523], [6.67, 8.302, 16.951], [8.15, 0.749, 20.323], [6.42, 8.19, 24.51], [4.662, 6.066, 20.387], [4.672, 7.04, 24.08], [8.068, 9.904, 18.823], [6.42, 2.94, 24.52], [4.737, 2.117, 18.569], [1.168, 3.251, 22.695], [9.919, 5.746, 24.458], [8.178, 8.5, 22.698], [9.799, 8.622, 18.919], [9.917, 4.37, 22.988], [9.919, 2.938, 24.516], [9.8, 6.696, 17.153], [8.088, 4.656, 18.977], [8.138, 6.057, 20.414], [2.919, 4.371, 22.988], [10.055, 9.906, 20.562], [2.925, 8.19, 24.509], [3.026, 8.659, 19.169], [9.925, 0.498, 24.467], [9.796, 3.404, 19.194], [4.601, 7.355, 18.708], [2.92, 2.939, 24.515], [2.925, 9.623, 22.984], [8.178, 0.524, 22.51], [4.673, 5.775, 22.503], [8.103, 7.372, 18.703], [1.17, 1.787, 24.087], [2.926, 0.499, 24.452], [7.126, 0.811, 11.861], [6.396, 7.188, 20.55], [4.733, 9.892, 18.896], [6.443, 3.429, 19.218], [6.422, 4.372, 22.99], [8.168, 3.247, 22.696], [1.169, 7.037, 24.087], [8.163, 2.17, 18.695], [6.396, 1.937, 20.554], [8.169, 5.774, 22.506], [1.135, 6.265, 20.467], [5.22, 2.737, 16.032], [6.434, 9.9, 20.825], [1.168, 0.528, 22.506], [1.098, 2.428, 19.013], [6.429, 9.623, 22.985], [6.363, 8.626, 19.045], [9.198, 1.237, 16.19], [3.298, 0.771, 16.795], [1.724, 5.682, 16.188], [1.156, 5.032, 18.809], [1.742, 10.25, 16.941], [3.465, 7.976, 9.509], [4.271, 5.582, 16.449], [2.863, 10.164, 13.759], [9.218, 6.734, 13.616], [2.869, 5.747, 12.14], [3.025, 3.423, 17.22], [4.725, 4.642, 18.923], [8.344, 7.347, 15.056], [3.026, 1.96, 20.586], [10.459, 5.846, 14.077], [2.498, 8.798, 16.907], [1.88, 10.427, 18.752], [0.433, 5.382, 17.12], [10.49, 9.816, 17.312], [4.346, 4.575, 14.225], [7.796, 7.041, 16.714], [1.176, 7.791, 19.023]]}, "structure_after_r2SCAN": {"cell_angstrom": [10.5, 10.5, 30.0], "elements": "O O Si O O O O Si O O O Si O O O Si O Si Si O O O O O O O Si O Si Si O O O Si O O Si O Si O Si O O O O Si O O Si O Si O O O O Si O O Si O O Si Si O O Si Si O Si Si O O O O Hf O O O O O O O O O Hf Hf O Hf Hf O O Hf O Hf O O O Hf O Hf Hf O O O O O O Hf Hf O O O Hf Hf O O Hf O Hf O O Hf O O O Hf O O O O Hf Hf O Hf O O O Hf O O O O Hf Hf Sr O O O V Sr Sr O V Sr O O O O O O O V O O V O", "tags": "1000100110000110010010110010011010101111100110011111001110000100111100112212111222122212111221121121212122212211121212112222122111122211211121211111111111111111111111", "positions_angstrom": [[6.612, 9.162, 10.334], [10.329, 9.98, 5.702], [3.38, 1.358, 6.405], [6.757, 5.049, 8.599], [0.447, 9.081, 10.281], [6.169, 8.656, 5.902], [4.841, 9.188, 8.084], [3.311, 9.696, 12.302], [8.084, 3.084, 12.926], [3.032, 5.545, 5.477], [8.821, 7.913, 5.778], [7.364, 7.682, 6.446], [7.902, 3.769, 6.63], [8.828, 7.564, 10.304], [3.084, 2.338, 10.58], [0.332, 0.782, 6.521], [10.494, 8.426, 7.81], [4.206, 2.102, 9.397], [10.331, 9.633, 8.9], [9.469, 2.91, 8.626], [9.374, 4.132, 10.954], [4.723, 3.605, 9.226], [4.682, 5.97, 10.256], [5.361, 1.075, 9.882], [10.488, 4.592, 6.922], [1.016, 7.548, 5.512], [10.315, 3.378, 9.891], [3.54, 8.05, 6.14], [9.413, 3.357, 7.066], [8.04, 4.278, 11.847], [10.065, 4.278, 16.821], [0.295, 0.471, 8.124], [0.498, 2.017, 10.449], [10.304, 8.426, 6.18], [3.165, 8.134, 12.154], [1.853, 0.997, 6.085], [2.214, 1.323, 14.046], [8.194, 5.692, 12.707], [4.663, 3.286, 14.264], [7.577, 1.077, 14.514], [1.836, 1.519, 11.188], [9.912, 2.078, 6.198], [6.963, 6.157, 6.142], [6.651, 4.323, 11.043], [0.938, 4.446, 9.38], [3.625, 4.202, 6.243], [1.872, 6.428, 7.643], [1.463, 1.877, 12.728], [7.84, 8.571, 9.437], [2.362, 10.481, 11.178], [5.678, 4.801, 9.799], [1.113, 1.098, 15.24], [3.558, 1.579, 8.012], [3.666, 2.724, 5.554], [5.596, 2.466, 13.258], [6.014, 0.053, 10.964], [4.837, 10.112, 11.974], [4.324, 0.111, 5.938], [2.386, 6.914, 6.159], [5.187, 4.408, 6.611], [7.48, 7.823, 8.045], [10.346, 7.682, 10.975], [4.714, 9.126, 6.483], [2.556, 3.998, 7.467], [9.977, 7.864, 12.625], [4.061, 2.638, 16.875], [7.101, 1.782, 13.188], [3.232, 2.516, 14.388], [6.7, 4.818, 6.988], [1.29, 4.928, 7.878], [0.965, 6.585, 10.903], [8.744, 9.882, 9.122], [6.387, 6.407, 24.261], [1.137, 9.161, 22.501], [2.72, 4.114, 18.98], [1.128, 6.433, 22.309], [9.768, 7.829, 20.411], [9.8, 2.55, 20.425], [2.926, 7.817, 20.481], [4.641, 9.162, 22.489], [4.639, 1.187, 22.304], [6.387, 1.156, 24.257], [6.791, 6.228, 16.624], [2.884, 6.408, 24.255], [9.889, 10.28, 22.798], [8.135, 2.444, 23.894], [2.78, 5.349, 20.595], [8.136, 7.692, 23.891], [1.153, 1.519, 20.219], [2.931, 10.532, 20.691], [9.913, 5.293, 20.628], [4.637, 2.445, 23.888], [4.635, 3.911, 22.498], [4.656, 1.352, 20.18], [6.36, 5.269, 20.669], [9.886, 8.845, 24.326], [6.669, 8.855, 16.764], [8.113, 1.396, 20.128], [6.384, 8.848, 24.313], [4.624, 6.667, 20.167], [4.636, 7.697, 23.882], [8.033, 10.508, 18.668], [6.384, 3.598, 24.322], [4.807, 2.644, 18.374], [1.132, 3.908, 22.498], [9.884, 6.403, 24.261], [8.143, 9.157, 22.501], [9.771, 9.259, 18.818], [9.882, 5.027, 22.791], [9.883, 3.596, 24.319], [9.705, 7.197, 16.89], [8.066, 5.26, 18.796], [8.113, 6.674, 20.219], [2.883, 5.029, 22.791], [9.993, 10.536, 20.452], [2.89, 8.847, 24.312], [2.977, 9.23, 19.006], [9.89, 1.155, 24.27], [9.788, 4.032, 18.956], [4.567, 7.946, 18.519], [2.884, 3.597, 24.318], [2.89, 10.28, 22.787], [8.142, 1.182, 22.313], [4.638, 6.432, 22.306], [8.112, 7.972, 18.516], [1.135, 2.444, 23.89], [2.891, 1.156, 24.255], [7.116, 0.851, 11.844], [6.364, 7.81, 20.341], [4.686, 10.472, 18.729], [6.414, 4.027, 19.037], [6.387, 5.029, 22.792], [8.133, 3.904, 22.498], [1.134, 7.694, 23.89], [8.11, 2.772, 18.497], [6.368, 2.577, 20.407], [8.134, 6.432, 22.309], [1.071, 6.82, 20.212], [5.238, 3.054, 15.829], [6.393, 10.535, 20.634], [1.132, 1.186, 22.309], [1.054, 2.976, 18.763], [6.393, 10.28, 22.787], [6.327, 9.239, 18.85], [9.131, 1.759, 16.002], [3.212, 1.291, 16.723], [1.807, 6.28, 16.087], [0.971, 5.571, 18.534], [1.674, 10.745, 16.795], [3.525, 8.001, 9.527], [4.27, 6.072, 16.142], [2.912, 10.393, 13.736], [9.145, 6.76, 13.676], [2.962, 5.768, 12.051], [3.091, 3.943, 16.985], [4.672, 5.208, 18.728], [8.179, 7.678, 14.813], [2.993, 2.601, 20.322], [10.138, 5.867, 14.664], [2.458, 9.309, 16.768], [1.761, 10.954, 18.616], [0.288, 5.878, 16.602], [10.42, 10.349, 17.154], [4.388, 4.838, 14.01], [7.735, 7.553, 16.564], [1.118, 8.348, 18.841]]}, "run_times": ["melt and quench of 2 cells with the learned potential PET-MAD, 64 runs (166 atoms): 2,007 to 5,670 s each on 4 vCPUs (AMD EPYC, Intel Xeon).", "r²SCAN relaxation, 128 runs (166 atoms): 115 to 1,144 s each on 16 vCPUs (AMD EPYC, Intel Xeon).", "HSE06 single point, 4 runs (166 atoms): 723 to 1,045 s each on 16 vCPUs (AMD EPYC, Intel Xeon)."]}